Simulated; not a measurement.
{"formula": "Fe2TeO6", "space_group": "P4_2/mnm", "property": "magnetic ordering temperature, exchange couplings and magnons", "method": {"name": "r²SCAN linear response, with a classical Monte Carlo", "program": "The DFT code and UppASD 6.0.2"}, "notes": ["The spins are turned slightly, with all the electrons free to relax, and the energy is mapped on E = −Σ J e·e over pairs of unit vectors, so a positive J favours parallel spins.", "The magnons are from linear spin-wave theory without anisotropy.", "The response leaves out the U with which the crystal was relaxed.", "The Curie–Weiss temperature is much rougher than an ordering temperature, and can have the wrong sign where couplings compete.", "A coupling's neighbours are the number of such pairs that an atom of its first site has, on average.", "With the same couplings, quantum spins S would have mean-field and Curie–Weiss temperatures (S + 1)/S times as large as these classical ones.", "The values leave out spin–orbit coupling.", "The remaining notes are on the crystal's structure and ground state.", "In our tests on oxides, the gap in r²SCAN with a U missed measured ones by 0.5 eV on average, and was about as often too wide as too narrow.", "r²SCAN+U can choose the wrong magnetic order, or give one to a crystal that really has none."], "structure": {"cell": {"a": 4.618, "c": 9.125}, "sites": [["Fe", "4e", 0, 0, 0.3348], ["Te", "2a", 0, 0, 0], ["O", "4f", 0.2961, 0.2961, 0], ["O", "8j", 0.3077, 0.3077, 0.3396]], "relaxed_in": "r²SCAN+U (U = 2.5 eV on Fe)", "starting_structure": "a measured one from the Crystallography Open Database"}, "values": {"neel_temperature_K": 228, "mean_field_temperature_K": 368, "curie_weiss_temperature_K": -517, "model_keeps_the_order": true, "magnon_bandwidth_meV": 46, "fastest_magnon_speed_km_per_s": 11, "mean_spins_with_what_they_induce_μB": {"Fe": 4.87}, "chief_couplings": [{"pair": "Fe–Fe", "distance_Å": 3.01, "neighbours": 1, "spins": "opposed", "J_meV": -10.3}, {"pair": "Fe–Fe", "distance_Å": 3.61, "neighbours": 4, "spins": "opposed", "J_meV": -22.8}, {"pair": "Fe–Fe", "distance_Å": 5.51, "neighbours": 4, "spins": "opposed", "J_meV": -3.0}, {"pair": "Fe–Fe", "distance_Å": 5.61, "neighbours": 4, "spins": "parallel", "J_meV": -1.5}, {"pair": "Fe–Fe", "distance_Å": 5.61, "neighbours": 4, "spins": "parallel", "J_meV": 0.1}, {"pair": "Fe–Fe", "distance_Å": 6.11, "neighbours": 1, "spins": "opposed", "J_meV": -2.4}, {"pair": "Fe–Fe", "distance_Å": 6.53, "neighbours": 2, "spins": "parallel", "J_meV": -5.9}, {"pair": "Fe–Fe", "distance_Å": 6.53, "neighbours": 2, "spins": "parallel", "J_meV": -0.5}]}, "measured": ["The measured magnetic order is antiferromagnetic, with k = (0, 0, 0), at 3 K, by neutron diffraction, on a polycrystal (Pal et al., arXiv:2011.08017, 2020).", "The measured Néel temperature is about 210 K, from magnetisation and heat capacity, on a polycrystal (Pal et al., arXiv:2107.06269, 2021).", "A real order can be non-collinear, or repeat over a longer distance than any of the few arrangements that are calculated.", "Measured: Néel temperature 218.5 K."], "ground_state": {"method": "r²SCAN+U", "program": "dft", "energy_above_hull_meV_per_atom": 0, "magnetic_order": "antiferromagnetic"}, "notes_on_the_results": {"notes": ["In this calculation it is an insulator.", "All of one atom's couplings add up to: Fe +95.0 meV. In such a sum each counts as positive where it favours this order. The model fades them out between 7 and 14 Å, and each sum is of the faded ones, though the chief couplings are given whole. In the model, parallel spins lie 114 meV per spin above this order, with the structure held.", "In the model this order is stable against every small turn, so no spiral, canting or other order lies lower.", "The response is on a k-mesh of 128 points, with a smearing of 0.05 eV.", "For Cr, Mn, Fe and Ni, r²SCAN's couplings are usually too strong (judging by Alaei et al., arXiv:2504.15764). Classical spins order too low, which partly hides that in the temperature."]}, "run_times": {"this_property": ["r²SCAN single point (18 atoms, 72 k-points, spin-polarised, light settings): 16 s on 4 vCPUs (AMD EPYC).", "r²SCAN single point with exchange couplings (18 atoms, 128 k-points, spin-polarised): 6.5 min on 16 vCPUs (Intel Xeon).", "UppASD, classical Heisenberg Monte Carlo temperature scan with the model's ground state and spin waves (4 spins and 466 couplings per cell, supercells of some thousands of spins): 2.0 min on 2 vCPUs (AMD EPYC).", "Together these used 1.8 vCPU-hours."]}}